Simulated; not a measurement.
{"formula": "HfZrO4", "space_group": "P2_1/c", "property": "dielectric response", "method": {"name": "r²SCAN perturbation theory, at 0 K", "program": "dft", "known_error": "In our tests against measurements, in r²SCAN, electronic permittivities under 5, in transition metals' compounds, were typically 10% off (4 crystals), and static ones from 20 to 40 were 16% off (20, mostly measured at room temperature)."}, "notes": ["The indices and the reflectance, at normal incidence, hold well below the gap and above the vibrations, and the polarisability is by Clausius and Mossotti's relation. A single permittivity is a mean over directions, and the single index and the reflectance follow from the mean electronic permittivity. The principal indices are listed lowest first, and the birefringence is their spread.", "Tensors have x along a and y in the plane of a and b, and a Born tensor is that of the atom at its site's listed position, with a row for each direction of the field. An element's sites are numbered in the structure's order.", "The listed frequencies are harmonic, at Γ and transverse, with each degenerate set given once. Stability away from Γ wasn't calculated.", "The values leave out spin–orbit coupling.", "The remaining notes are on the crystal's structure and ground state.", "The gap in r²SCAN is typically 20 to 30% too narrow, by our tests."], "caution": "Some of these results are doubtful; see the notes after them.", "values": {"static_permittivity": 30.3, "electronic_permittivity": 4.52, "ionic_permittivity": 25.8, "refractive_index": 2.13, "principal_refractive_indices": [2.083, 2.083, 2.21], "birefringence": 0.127, "reflectance_below_the_gap": 0.13, "electronic_polarisability_Å3_per_formula_unit": 9.83, "static_permittivity_tensor": [[30.2, 0, 1.3], [0, 29.4, 0], [1.3, 0, 31.3]], "electronic_permittivity_tensor": [[4.51, 0, 0.25], [0, 4.34, 0], [0.25, 0, 4.72]], "born_charges_e": [{"site": "Hf", "mean": 5.6, "tensor": [[5.64, 0.55, 0.44], [0.49, 5.28, -0.44], [0.45, -0.32, 5.89]]}, {"site": "Zr", "mean": 5.75, "tensor": [[5.67, 0.51, 0.38], [0.57, 5.48, -0.26], [0.37, -0.39, 6.11]]}, {"site": "O1", "mean": -2.82, "tensor": [[-2.83, 1.1, -0.23], [1.11, -2.66, -0.73], [-0.22, -0.72, -2.97]]}, {"site": "O2", "mean": -2.86, "tensor": [[-2.83, -1.14, -0.18], [-1.14, -2.72, 0.78], [-0.19, 0.78, -3.03]]}], "infrared_active_frequencies_cm-1": [92, 93, 106, 125, 128, 207, 208, 220, 221, 254, 259, 267, 319, 322, 408, 408, 412, 449, 451, 555, 555], "permittivity_that_each_adds": [0.11, 0.11, 0.0, 0.02, 0.0, 5.99, 6.13, 0.42, 0.29, 0.36, 0.73, 8.04, 0.68, 0.05, 0.1, 0.02, 0.0, 1.4, 1.34, 0.0, 0.0], "other_optical_frequencies_cm-1": [123, 291, 291, 391, 468, 469, 508, 511, 614, 667, 668, 790], "highest_polar_longitudinal_frequency_cm-1": 738}, "measured": ["Measured on Hf0.5Zr0.5O2 (alloy): static permittivity 61 (10 nm film, 1 kHz, zero bias, oxygen-deficient (0.1 s ozone dose), mixed orthorhombic/tetragonal, small-signal capacitance).", "Measured on Hf0.5Zr0.5O2 (alloy, mixed orthorhombic/tetragonal): static permittivity 61 (298 K, 10 nm ALD film, oxygen-deficient (0.1 s ozone dose), 1 kHz, zero bias, small-signal capacitance).", "Measured on Hf0.5Zr0.5O2 (alloy, Pca21): static permittivity 36 (10 nm film, 1 kHz, zero bias, oxygen-rich (10 s ozone dose), ferroelectric, small-signal capacitance)."], "structure": {"cell": {"a": 5.834, "b": 4.853, "c": 5.833, "beta": 112.55}, "sites": [["Hf", "2a", 0, 0, 0], ["Zr", "2d", 0.5, 0, 0.5], ["O", "4e", 0.151, 0.1963, 0.3452], ["O", "4e", 0.3456, 0.6929, 0.6507]], "relaxed_in": "r²SCAN", "starting_structure": "a calculated one from the Materials Project"}, "ground_state": {"method": "r²SCAN", "program": "dft", "energy_above_hull_meV_per_atom": 52, "magnetic_order": "none"}, "notes_on_the_results": {"notes": ["The k-mesh may be coarse for the vibrations. It wasn't refined further, since a small error in their forces would change the static permittivity by under 4%.", "Of the 25.8 that the ions add to the mean permittivity, 8.04 comes from the vibration at 267 cm⁻¹ (kinetic energy 73% O and 17% Hf), 6.13 from that at 208 cm⁻¹ (82% O and 12% Zr) and 5.99 from that at 207 cm⁻¹ (83% O and 12% Zr). The lowest vibration that adds 0.1 or more is at 92 cm⁻¹ (55% Hf and 39% Zr), and adds 0.11. The polar vibrations' mean frequency, weighted by what each adds and taken over inverse squares, is 233 cm⁻¹.", "The lowest optical vibration's kinetic energy is 55% Hf and 39% Zr, and the highest one's 100% O.", "The structure's symmetry forbids piezoelectricity.", "The remaining notes are on the crystal's structure and ground state.", "Another structure of this formula, one from the Materials Project in space group I4_1md, lies 14 meV per atom below the crystal."]}, "run_times": {"this_property": ["r²SCAN DFPT Γ-point phonons, permittivity and Born charges with their ground state (12 atoms, 64 k-points, further k-points of its own for the field's response): 64 s on 4 vCPUs (AMD EPYC 9R45)."]}}